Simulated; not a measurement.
{"fragment": "cyclo[C(CH2CH3)CH2CH2CHCH]", "formula": "C7H11", "face": "Co(0001)", "about": "Part of a network of reactions for the thermal atomic layer deposition of Co on itself. The slab was cut from the crystal at rev-vdW-DF2's lattice (a = 2.478, c = 4.003 Å), and is 6.0 Å thick, with its lowest 50% of atoms held. It's a magnet in rev-vdW-DF2, with up to 1.7 μB on an atom, and the learned potentials that proposed its structures take no spin. In rev-vdW-DF2's tests of this slab with Cl, CO and an adatom, a finer k-mesh than the energies' moved an energy of adsorption by up to 0.02 eV (1.2%), a wider cell (where the site was the same) by 0.01 eV (0.7%), and more held layers by 0.02 eV (0.9%), where the percentages are of those energies' mean size. r²SCAN+rVV10 makes the clean slab a stronger magnet than rev-vdW-DF2 does (1.80 μB an atom against 1.67), and can stand apart on it: counted from CH₄ and H₂, it puts a C atom 0.67 eV higher, against at most 0.13 on the pure metals without spin.", "method": "Plane-wave PAW DFT. rev-vdW-DF2 made the structures and vibrations, from starts that learned potentials proposed, and r²SCAN+rVV10, optB88-vdW and RPBE are single points on those structures. optB88-vdW is close kin to rev-vdW-DF2, so their agreement shows little, and RPBE has no dispersion, so it binds large fragments too weakly. A star marks what is adsorbed. Each fragment is alone in its cell on a clean face, where a film that grows is crowded and rough. Energies are electronic, with no zero-point energy unless they say so. The slab is Co64, with its lowest 32 atoms held, in a cell of 0.85 nm² by 25 Å, with a dipole correction. Its k-mesh is 2×2 shifted for structures and 3×3 shifted for energies, which are extrapolated from a Gaussian smearing of 0.2 eV. Each energy had a search for lower electronic states. rev-vdW-DF2's also tested for a magnet, and the other methods have spin only where it found one. Free molecules and solids were relaxed in rev-vdW-DF2 too, in cells and meshes of their own, and each method has one cutoff for them and the slab. Atoms count as bonded within 1.22 times the sum of their covalent radii plus 0.1 Å, and hollows of different stacking aren't told apart. Wavenumbers are with the slab held still, so by the reduced mass the stretch of a bond to one of its atoms is too low, by up to about half where that atom is much the lighter.", "search": "The learned potential PET-MAD relaxed 112 starts, which were made by docking it at random sites. It then tried 96 changes to the lowest. Another learned potential relaxed 144 more starts. DFT relaxed 5 of the proposed structures.", "known_errors": ["Against 9 binding energies of H, O and small molecules on Ru, Rh and Ir, derived from measurements, the mean absolute error was 0.33 eV (29% of the mean size) in rev-vdW-DF2, 0.49 (43%) in r²SCAN+rVV10, 0.33 (29%) in optB88-vdW and 0.29 (25%) in RPBE. In rev-vdW-DF2, all of them were too strong. RPBE's error is mostly that of NH₃ and two alkanes, which it binds too weakly or not at all. In rev-vdW-DF2, 7 differences between them of over 0.2 eV (0.61 on average) were 25% off, and 100% had the right sign. So rev-vdW-DF2 missed our pass mark (0.2 eV and 25%, with differences under 50% off and 85% right in sign). Trends between faces are barely tested. No measured case had a halogen, a precursor or a large ligand, or was on Mo or a compound.", "A random 75 early fragments were searched again, about three times as hard and from another seed. In rev-vdW-DF2 that found a state over 0.1 eV lower (3% of a mean formation energy) in 6 of them, by at most 0.8 eV. The larger ones among them had had about 50 to 65 starts on PET-MAD, where later ones have 112."], "first_starts_that_became_something_else_on_PET-MAD": {"cyclo[C(CH2CH3)CCCH2CH2]* + 2 H*": 9, "EtCpH* + H*": 4, "cyclo[C(CH2CH3)CH2CH2CCH]* + H*": 3, "cyclo[C(CHCH3)CH2CH2CHCH]* + H*": 2, "others": 5}, "formation_energy_eV": {"reaction": "7 CH4(g) → cyclo[C(CH2CH3)CH2CH2CHCH]* + 8.5 H2(g)", "rev-vdW-DF2": 5.15, "r²SCAN+rVV10": 5.88, "optB88-vdW": 5.21, "RPBE": 7.88, "range": "2.73 eV, 45% of their mean size (0.73 eV without RPBE)", "signs": "agree"}, "in_rev-vdW-DF2": {"bonded": "C to 1 Co (×2); C to 3 Co", "bonds_to_the_slab_Å": {"C8–Co(s)": [2.03], "C9–Co(s)": [2.17, 2.21, 2.29], "C11–Co(s)": [2.01]}, "own_bonds_Å": {"C1–C5": 1.52, "C5–C8": 1.52, "C8–C9": 1.48, "C9–C11": 1.46, "C11–C13": 1.52, "C8–C16": 1.54, "C13–C16": 1.54}, "bader_charge_e": -0.41, "bader_charges_e": {"C1": 0.02, "C5": 0.06, "C8": -0.12, "C9": -0.25, "C11": -0.14, "C13": 0.04, "C16": 0.01}, "work_function_eV": {"clean": 5.21, "with_it": 4.04}, "d_band_centre_of_the_bonded_atoms_when_clean_eV": -1.39, "moment_of_the_cell_μB": {"clean": 106.89, "with_it": 105.36}, "largest_move_of_a_slab_atom_Å": 0.14, "wavenumbers_cm-1": "66 78 94 124 150 189 208 210 258 311 368 426 497 643 651 736 752 804 831 890 908 939 969 987 1013 1029 1047 1075 1110 1143 1160 1193 1221 1246 1273 1290 1307 1357 1393 1408 1418 1428 1431 2627 2677 2815 2846 2891 2900 2953 2958 2963 3000 3005", "poses_and_their_eV_above_it_on_the_structures_mesh": [["C to 1 Co (×2); C to 3 Co", 0.0], ["C to 1 Co (×2); C to 3 Co", 0.02], ["C to 1 Co (×2); C to 3 Co", 0.05]], "structure_Å": "C1 0.00 0.00 3.19; H2 0.35 -0.44 2.23; H3 0.79 0.68 3.53; H4 -0.09 -0.83 3.91; C5 -1.33 0.71 3.01; H6 -1.70 1.02 4.01; H7 -2.08 0.01 2.61; C8 -1.31 1.97 2.15; C9 -2.63 2.52 1.76; H10 -3.54 1.87 1.92; C11 -2.71 3.94 2.08; H12 -3.69 4.35 2.37; C13 -1.52 4.29 2.96; H14 -1.86 4.26 4.01; H15 -1.10 5.29 2.78; C16 -0.50 3.16 2.71; H17 0.05 2.87 3.62; H18 0.30 3.51 2.01; Co(s) -1.22 1.72 0.14; Co(s) -3.73 1.71 0.02; Co(s) -2.50 3.90 0.08"}, "run_times": ["a search for a fragment's poses with the learned potential PET-MAD (82 atoms): 537 s on 16 vCPUs (Intel Xeon).", "relaxations with a learned potential, and not DFT (82 atoms): 33 s on one shared H100.", "rev-vdW-DF2 relaxation of a slab, 6 runs (64 to 82 atoms): 82 to 859 s each on 16 vCPUs (AMD EPYC, Intel Xeon).", "rev-vdW-DF2 single point on a slab, with a search for lower electronic states, 3 runs (64 to 82 atoms): 125 to 431 s each on 16 vCPUs (AMD EPYC, Intel Xeon).", "r²SCAN+rVV10 single point on a slab, with a search for lower electronic states, 2 runs (64 to 82 atoms): 301 to 424 s each on 16 vCPUs (AMD EPYC).", "optB88-vdW single point on a slab, with a search for lower electronic states, 2 runs (64 to 82 atoms): 136 to 438 s each on 16 vCPUs (AMD EPYC).", "RPBE single point on a slab, with a search for lower electronic states, 2 runs (64 to 82 atoms): 103 to 224 s each on 16 vCPUs (AMD EPYC, Intel Xeon).", "rev-vdW-DF2 force constants of an adsorbate by finite differences in the DFT code, 3 runs (82 atoms): 1,011 to 1,116 s each on 16 vCPUs (AMD EPYC)."]}